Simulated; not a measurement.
{"formula": "AgCuGa2O4", "space_group": "P-6m2", "property": "doping limits", "method": {"name": "r²SCAN supercells of the charged native defects, at one k-point, corrected for their size, and set against HSE06's band edges", "program": "VASP 6.6.1, with our DFT code for the band edges and the permittivity, and pydefect 0.10.1 for the correction", "known_error": "Where two crystals' limits differed by 0.75 eV or more, the one with the lower value had reached the higher measured carrier density in 26 of 26 p-type pairs, mostly against three oxides, and 36 of 47 n-type ones, and in wide gaps the limits can be too hopeful by 0.7 eV or more."}, "notes": ["The limits are from vacancies of Ag, Cu, Ga and O; interstitial Ag, Cu, Ga and O; the antisites O on Ag, O on Cu, O on Ga, Ag on O, Cu on O, Ga on O, Ga on Ag, Ga on Cu, Ag on Ga and Cu on Ga. Net charges are in brackets, with any spin. With its electrons paired, each is taken at its usual charges, or, if it has none, at growing charges of both signs, up to one that is too great for it, and beyond 4 only as far as its ions' full charges lead. Unpaired electrons are tried where one of those states has a level for them. A listed state needn't be the defect's stable one anywhere in the gap, and at a high charge may include carriers that the host traps beside it. The supercell has 96 atoms, and its images lie 10.3 Å apart. There, at one mean-value k-point, away from Γ, VASP relaxed 120 defect structures with PBEsol, and then, with r²SCAN, each defect's best at each charge that it held. A relaxation stops, often at its first step in the second functional, once it is predicted to gain under 4 meV more in the first or 8 meV in the second, and that gain is counted. One that runs out of steps may have up to 50 meV left. The size correction (after Kumagai and Oba) uses a static permittivity of 7.6 to 11.6 by axis.", "A limit is the Fermi level at which the first of these native defects costs nothing, and says nothing of whether a dopant dissolves or is shallow.", "The remaining notes are on the crystal's structure and ground state.", "r²SCAN binds monovalent Cu in oxides too weakly against divalent Cu and the metal, by about 0.1 eV for each Cu atom in our test against measurement. So it makes Cu₂O unstable against CuO and Cu, though the real one is stable.", "r²SCAN puts Cu's and Ag's filled d levels too high, so such a compound's gap is typically 0.8 to 1.5 eV too narrow, and can close."], "caution": "Some of these results are doubtful; see the notes after them.", "structure": {"cell": {"a": 2.976, "c": 11.924}, "sites": [["Ag", "1a", 0, 0, 0], ["Cu", "1d", "1/3", "2/3", 0.5], ["Ga", "2i", "2/3", "1/3", 0.2605], ["O", "2g", 0, 0, 0.1763], ["O", "2h", "1/3", "2/3", 0.3449]], "relaxed_in": "r²SCAN", "starting_structure": "a calculated one from the Open Quantum Materials Database"}, "values": {"host_band_gap_eV": 1.64, "p_type_limit_above_valence_band_eV": -0.78, "n_type_limit_below_conduction_band_eV": null, "growth_for_these_limits": "the best for each doping", "are_only_lower_bounds": true}, "ground_state": {"method": "r²SCAN", "program": "our DFT code", "energy_above_hull_meV_per_atom": 31, "magnetic_order": "none"}, "notes_on_the_results": {"notes": ["Aligned by the mean electrostatic potential, HSE06's valence-band top lies 0.78 eV below r²SCAN's, and its conduction-band bottom 0.23 eV above r²SCAN's, whose gap is 0.64 eV with the supercell's settings. The chemical potentials are bounded by the crystal's competing phases, calculated in our DFT code with r²SCAN at 0 K, and by O₂ at 1000 K and 1 bar, with free energies from CODATA and the NIST-JANAF tables. Any lower form of its own formula is ignored. These energies put the crystal 31 meV per atom above its competing phases of other formulas, so it is taken as level with them, which narrows the chemical potentials' range or fixes them.", "p-type limit: −0.78 eV, counted from the valence-band top into the gap, and so inside the band. Only with the Fermi level there would Ga on Cu (2+) cost nothing. This is with chemical potentials, counted from the elements at 0 K, of 0.00 eV for Ag, −0.44 eV for Cu, −3.57 eV for Ga and −1.10 eV for O, in equilibrium with elemental Ag, O₂ gas at 1000 K and 1 bar, solid CuO from the Materials Project and solid Ga₂O₃ from the Materials Project.", "In that growth, with the Fermi level at the valence-band top, the formation energies, in the order in which the donors would pin it, are 1.55 eV for Ga on Cu (2+), 3.56 eV for Ag on O (3+), 3.84 eV for interstitial Ga (3+), 4.34 eV for Cu on O (3+), 1.64 eV for interstitial Ag (+), 1.79 eV for interstitial Cu (+), 3.60 eV for Ag on O (2+, spin 1/2), 3.97 eV for interstitial Ga (2+, spin 1/2), 2.17 eV for Ga on Cu (+, spin 1/2), 7.28 eV for Ga on O (3+), 6.07 eV for Ga on O (2+, spin 1/2), 4.00 eV for Ag on O (+), 4.38 eV for Cu on O (+), 4.65 eV for interstitial Ga (+) and 7.59 eV for Ga on O (+). Where a defect costs more at a greater charge, by these energies it never takes that charge with the Fermi level in the gap. Ga on Cu (2+) has 2 O at 1.85 Å, where Cu had 2 O at 1.85 Å, and lies 0.7 Å off the site.", "n-type limit: not settled, since a calculation gave no energy for Cu on Ga (2−), which might pin first. The structures that did settle put it at 0.26 eV or more, counted from the conduction-band bottom into the gap. With the Fermi level at that value, the Ag vacancy (−) costs nothing. This is with chemical potentials, counted from the elements at 0 K, of 0.00 eV for Ag, 0.00 eV for Cu, −2.91 eV for Ga and −1.54 eV for O, in equilibrium with elemental Ag, elemental Cu, solid CuO from the Materials Project and solid Ga₂O₃ from the Materials Project.", "In that growth, with the Fermi level at the conduction-band bottom, the formation energies, in the order in which the acceptors would pin it, are −0.26 eV for the Ag vacancy (−), 0.34 eV for the Cu vacancy (−), 1.94 eV for the Ga vacancy (3−), 1.99 eV for Ag on Ga (2−), 2.68 eV for O on Cu (2−, spin 1/2), 2.79 eV for interstitial O (2−), 2.92 eV for the Ga vacancy (2−, spin 1/2), 3.47 eV for O on Ga (2−, spin 1/2), 5.63 eV for O on Ga (3−), 2.47 eV for O on Ag (−), 2.78 eV for O on Cu (−), 3.15 eV for interstitial O (−, spin 1/2), 5.60 eV for Cu on O (−), 6.54 eV for Ag on O (−), 6.67 eV for O on Ga (−) and 9.13 eV for Ga on O (−, spin 1). Where a defect costs more at a greater charge, by these energies it never takes that charge with the Fermi level in the gap. Around the Ag vacancy (−), its 2 nearest O (at first 2.10 Å away) move by under 0.05 Å on average.", "The O vacancy (2+), the O vacancy (+), O on Ag (+), O on Cu (+), O on Ga (+), O on Ga (3+), O on Ga (2+), Cu on O (2+), Ga on O (5+), Ga on O (4+), Ga on Ag (2+), Ga on Ag (+) and Ag on Ga (−) are left out, since each doesn't hold that charge here, and takes electrons from the valence band or from distant atoms. O on Ag (3−), O on Ag (2−), O on Cu (3−), O on Ga (5−), O on Ga (4−), Ag on O (3−), Ag on O (2−), Cu on O (3−), Cu on O (2−), Ga on O (3−) and Ga on O (2−) are left out, since each doesn't hold that charge here, and gives electrons to the conduction band or to distant atoms. Whether a defect holds a charge was tested only in PBEsol or r²SCAN, so a state that is left out might be held with the Fermi level between r²SCAN's band edge and HSE06's. The p-type limit lies beyond r²SCAN's own band edge, so such a state could pin the Fermi level sooner. Ag on Cu and Cu on Ag weren't calculated, being neutral at the ions' usual charges. But such an added ion may take another charge, so a limit may be too hopeful. A hole or an electron in a wide orbital that is made of a band's own states is taken to move with that band's edge from r²SCAN to HSE06. The formation energies above include that change, which is 0.45 eV for Ga on O (+), 1.56 eV for Ga on O (3+), 0.78 eV for the Ga vacancy (2−, spin 1/2) and 0.45 eV for Ag on O (−). Far inside a band, a charge state that wasn't calculated can form first. So may one that the defect doesn't hold at the band's edge. Such a limit can therefore be too hopeful, by up to about 1 eV."]}, "run_times": {"this_property": ["Our DFT code, r²SCAN single point (8 atoms, 128 k-points): 8 s on 4 vCPUs (AMD EPYC).", "Our DFT code, HSE06 single point with band energies (8 atoms, 243 k-points, bands at 4 k-points): 70 s on 16 vCPUs (AMD EPYC).", "Our DFT code, r²SCAN single point with band energies (8 atoms, 300 k-points, bands at 4 k-points): 6 s on 4 vCPUs (AMD EPYC).", "Our DFT code, r²SCAN DFPT Γ-point phonons, permittivity and Born charges with their ground state (8 atoms, 363 k-points, further k-points of its own for the field's response): 34 s on 16 vCPUs (AMD EPYC).", "pydefect, finite-size charge corrections, 152 runs: 2 to 4 s each on 4 vCPUs, summing to 6.6 min.", "Its runs, timed or not, include those on the perfect crystal, and any on an element, but not those behind its hull of competing phases."]}}